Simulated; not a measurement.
{"formula": "La2Hf2O7", "space_group": "Fd-3m", "property": "phonon spectrum", "method": {"name": "harmonic phonons by finite displacements in r²SCAN", "program": "The DFT code for the forces and phonopy 4.13 for the interpolation, with our own scripts for the force constants and sums", "known_error": "In our tests of r²SCAN on insulators without moments, the highest optical frequency at Γ, without any longitudinal shift, was typically 1.3% from the measured one (91 crystals) and the entropy at 298 K 1.2% (62), with nine in ten within about 6 and 4%, but one soft polar mode was 30% too low."}, "notes": ["The force constants are from frozen waves at 3 distinct wavevectors, on a superlattice that is at least 15 Å across.", "The LO–TO splitting is from Born charges and ε∞ found by perturbation theory with r²SCAN.", "The sums over the modes are given whether or not the crystal survives to each temperature, and leave out anharmonicity and thermal expansion.", "An instability between the calculated wavevectors could be missed, as could a weak one to a uniform strain.", "The Debye temperature is that of a Debye spectrum with the same mean frequency, and can lie far from the usual one, which rests on the sound waves.", "The dispersion's lines are in the reciprocal axes of the conventional cell, and run from Γ up to the wave that doubles the primitive cell. A point with * is interpolated, which is least sure for the lowest branches, and can make a real mode imaginary. At ζ = 0 the longitudinal modes have their shift for that direction.", "The values leave out spin–orbit coupling.", "The remaining notes are on the crystal's structure and ground state.", "The gap in r²SCAN is typically 20 to 30% too narrow, by our tests."], "caution": "The crystal's structure or ground state is in some doubt; see the notes after the results.", "structure": {"origin_choice": 2, "cell": {"a": 10.773}, "sites": [["La", "16c", 0, 0, 0], ["Hf", "16d", 0.5, 0.5, 0.5], ["O", "8a", 0.125, 0.125, 0.125], ["O", "48f", 0.42, 0.125, 0.125]], "relaxed_in": "r²SCAN", "starting_structure": "a calculated one from the Materials Project"}, "values": {"has_imaginary_modes": false, "highest_frequency_cm-1": 760, "optical_frequencies_at_gamma_cm-1": [52, 52, 52, 86, 86, 86, 88, 88, 104, 104, 104, 132, 132, 134, 134, 134, 167, 167, 167, 204, 238, 238, 238, 246, 246, 246, 264, 278, 278, 278, 289, 289, 289, 301, 301, 301, 315, 315, 318, 318, 354, 354, 354, 362, 392, 392, 392, 491, 495, 495, 495, 514, 514, 514, 563, 563, 563, 578, 578, 578, 756, 756, 756], "frequencies_at_zone_boundary_cm-1": {"L": [53, 64, 64, 67, 67, 90, 90, 95, 95, 100, 121, 128, 128, 132, 132, 134, 157, 157, 160, 162, 162, 169, 193, 193, 197, 220, 224, 243, 243, 266, 269, 282, 282, 287, 287, 299, 302, 302, 306, 306, 354, 354, 355, 367, 367, 378, 378, 384, 393, 416, 472, 472, 511, 513, 513, 521, 562, 576, 576, 579, 581, 581, 662, 744, 755, 755], "X": [62, 62, 75, 75, 81, 81, 83, 83, 121, 121, 127, 127, 136, 136, 142, 142, 148, 148, 149, 149, 185, 185, 186, 186, 199, 199, 233, 233, 248, 248, 252, 252, 290, 290, 304, 304, 312, 312, 314, 314, 345, 345, 356, 356, 380, 380, 385, 385, 402, 402, 470, 470, 505, 505, 522, 522, 571, 571, 576, 576, 585, 585, 705, 705, 757, 757]}, "dispersion_cm-1": {"(ζ, 0, 0)": {"ζ = 0": [0, 0, 0, 52, 52, 52, 86, 86, 88, 88, 89, 104, 104, 104, 132, 132, 134, 134, 141, 167, 167, 193, 204, 238, 238, 239, 246, 246, 246, 264, 278, 278, 278, 289, 289, 301, 301, 301, 315, 315, 318, 318, 353, 354, 354, 362, 392, 392, 392, 442, 491, 495, 495, 514, 514, 514, 563, 563, 563, 578, 578, 578, 646, 756, 756, 756], "ζ = 1/2*": [48, 48, 61, 62, 62, 85, 91, 91, 91, 103, 106, 113, 113, 123, 132, 132, 140, 145, 159, 160, 160, 191, 197, 202, 202, 228, 242, 243, 257, 257, 270, 275, 290, 290, 296, 296, 306, 312, 312, 317, 318, 319, 359, 359, 364, 376, 387, 387, 393, 425, 481, 481, 509, 511, 511, 520, 565, 569, 569, 576, 583, 583, 660, 744, 756, 756], "ζ = 1": [62, 62, 75, 75, 81, 81, 83, 83, 121, 121, 127, 127, 136, 136, 142, 142, 148, 148, 149, 149, 185, 185, 186, 186, 199, 199, 233, 233, 248, 248, 252, 252, 290, 290, 304, 304, 312, 312, 314, 314, 345, 345, 356, 356, 380, 380, 385, 385, 402, 402, 470, 470, 505, 505, 522, 522, 571, 571, 576, 576, 585, 585, 705, 705, 757, 757]}, "(ζ, ζ, 0)": {"ζ = 0": [0, 0, 0, 52, 52, 52, 86, 86, 88, 88, 89, 104, 104, 104, 132, 132, 134, 134, 141, 167, 167, 193, 204, 238, 238, 239, 246, 246, 246, 264, 278, 278, 278, 289, 289, 301, 301, 301, 315, 315, 318, 318, 353, 354, 354, 362, 392, 392, 392, 442, 491, 495, 495, 514, 514, 514, 563, 563, 563, 578, 578, 578, 646, 756, 756, 756], "ζ = 1/2*": [57, 59, 66, 67, 76, 85, 89, 91, 101, 106, 115, 120, 122, 131, 133, 143, 145, 149, 157, 163, 169, 181, 184, 192, 203, 227, 235, 238, 251, 264, 266, 273, 275, 281, 292, 293, 297, 301, 326, 329, 336, 339, 359, 364, 366, 377, 384, 387, 394, 413, 474, 476, 509, 511, 517, 517, 564, 571, 576, 580, 581, 583, 668, 735, 755, 759], "ζ = 1": [62, 62, 75, 75, 81, 81, 83, 83, 121, 121, 127, 127, 136, 136, 142, 142, 148, 148, 149, 149, 185, 185, 186, 186, 199, 199, 233, 233, 248, 248, 252, 252, 290, 290, 304, 304, 312, 312, 314, 314, 345, 345, 356, 356, 380, 380, 385, 385, 402, 402, 470, 470, 505, 505, 522, 522, 571, 571, 576, 576, 585, 585, 705, 705, 757, 757]}, "(ζ, ζ, ζ)": {"ζ = 0": [0, 0, 0, 52, 52, 52, 86, 86, 88, 88, 89, 104, 104, 104, 132, 132, 134, 134, 141, 167, 167, 193, 204, 238, 238, 239, 246, 246, 246, 264, 278, 278, 278, 289, 289, 301, 301, 301, 315, 315, 318, 318, 353, 354, 354, 362, 392, 392, 392, 442, 491, 495, 495, 514, 514, 514, 563, 563, 563, 578, 578, 578, 646, 756, 756, 756], "ζ = 1/4*": [41, 41, 52, 63, 63, 81, 88, 88, 92, 92, 102, 106, 117, 117, 134, 134, 141, 141, 152, 165, 165, 184, 200, 206, 206, 230, 242, 252, 260, 260, 280, 280, 288, 291, 291, 291, 292, 292, 314, 314, 332, 332, 355, 358, 358, 373, 387, 387, 393, 427, 484, 484, 505, 513, 513, 516, 562, 569, 569, 579, 581, 581, 653, 750, 755, 755], "ζ = 1/2": [53, 64, 64, 67, 67, 90, 90, 95, 95, 100, 121, 128, 128, 132, 132, 134, 157, 157, 160, 162, 162, 169, 193, 193, 197, 220, 224, 243, 243, 266, 269, 282, 282, 287, 287, 299, 302, 302, 306, 306, 354, 354, 355, 367, 367, 378, 378, 384, 393, 416, 472, 472, 511, 513, 513, 521, 562, 576, 576, 579, 581, 581, 662, 744, 755, 755]}}, "density_of_states": {"bin_width_cm-1": 40, "percent_of_modes": [0, 7, 9, 13, 7, 4, 8, 9, 7, 8, 2, 3, 6, 0, 9, 0, 1, 1, 4]}, "mean_frequency_cm-1": 308, "mean_frequency_by_element_cm-1": {"La": 129, "Hf": 158, "O": 402}, "debye_temperature_of_the_mean_frequency_K": 591, "widest_gap_cm-1": 61, "branch_groups": [{"branches": 50, "range_cm-1": [0, 442], "kinetic_energy_percent": {"O": 53, "La": 24, "Hf": 24}}, {"branches": 6, "range_cm-1": [469, 522], "kinetic_energy_percent": {"O": 96}}, {"branches": 6, "range_cm-1": [562, 585], "kinetic_energy_percent": {"O": 100}}, {"branches": 4, "range_cm-1": [646, 760], "kinetic_energy_percent": {"O": 98}}], "zero_point_energy_meV_per_atom": 57.3, "vibrational_free_energy_meV_per_atom": {"50 K": 57, "100 K": 55, "200 K": 43, "298 K": 23, "600 K": -76, "1000 K": -263}, "vibrational_entropy_J_per_K_mol_atoms": {"50 K": 2.0, "100 K": 6.6, "200 K": 15.8, "298 K": 23.2, "600 K": 38.6, "1000 K": 50.9}, "isochoric_heat_capacity_J_per_K_mol_atoms": {"50 K": 4.1, "100 K": 9.6, "200 K": 16.8, "298 K": 20.2, "600 K": 23.5, "1000 K": 24.4}, "isochoric_specific_heat_at_298_K_J_per_g_K": 0.297, "mean_on_site_force_constant_N_per_m": {"La": 187, "Hf": 344, "O": 178}, "rms_displacement_along_one_axis_at_298_K_Å": {"La": 0.081, "Hf": 0.057, "O": 0.08}, "rms_displacement_along_one_axis_at_0_K_Å": {"La": 0.035, "Hf": 0.027, "O": 0.057}}, "measured": ["The measured heat capacity is 20.85 J/(K·mol of atoms), at 298.15 K, by adiabatic calorimetry (from the paper “Calorimetric Study of the La₂Hf₂O₇ Heat Capacity in the Range 57–302 K”).", "The measured standard entropy is 22.45 J/(K·mol of atoms), at 298.15 K, by adiabatic calorimetry (from the paper “Calorimetric Study of the La₂Hf₂O₇ Heat Capacity in the Range 57–302 K”).", "A measured heat capacity is at constant pressure, and so tends to lie above one at constant volume. It also includes any share of the spins and of the conduction electrons.", "A measured entropy includes any share of the spins and of the conduction electrons, and what expansion adds, which a value at a fixed volume leaves out.", "Measured: heat capacity 229.4 J/(mol K) (298.15 K, adiabatic calorimetry).", "Measured: highest zone-centre phonon 755 cm⁻¹ (pyrochlore, powder, highest Raman-active mode, F2g, Raman spectroscopy).", "Measured: standard entropy 246.9 J/(mol K) (298.15 K, adiabatic calorimetry)."], "ground_state": {"method": "r²SCAN", "program": "dft", "energy_above_hull_meV_per_atom": 0, "magnetic_order": "none"}, "notes_on_the_results": {"notes": ["The optical frequencies at Γ are without the shift of the longitudinal modes, which takes none above the highest.", "The zone's boundary is listed only where a wave doubles the cell. The softest mode there has 100% of its kinetic energy on La, and moves the atoms mostly across the wavevector. La moves furthest.", "The remaining notes are on the crystal's structure and ground state.", "Learned potentials relaxed some other structures of this formula and put them higher, and DFT didn't calculate them, so one may still be lower."]}, "run_times": {"this_property": ["r²SCAN single point (22 atoms, 4×4×4 k-mesh): 20 s on 4 vCPUs (Intel Xeon).", "r²SCAN single point, 19 runs: from 15 s (22 atoms, 4×4×4 k-mesh) to 42 s (44 atoms, 32 k-points) on 16 vCPUs (AMD EPYC), summing to 10 min.", "r²SCAN DFPT permittivity and Born charges with their ground state (22 atoms, 3×3×3 k-mesh, further k-points of its own for the field's response): 11 s on 16 vCPUs (AMD EPYC).", "phonopy, phonon spectrum and thermal properties from given force constants (22 atoms): 4 s on 4 vCPUs (AMD EPYC).", "phonopy, phonon density of states from given force constants (22 atoms): 2 s on 4 vCPUs (Intel Xeon).", "phonopy, phonon dispersion from given force constants (22 atoms): 2 s on 4 vCPUs (Intel Xeon).", "Together these used 2.7 vCPU-hours."]}}